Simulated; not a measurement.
{"formula": "CoPtSnO6", "space_group": "P4_2nm", "property": "altermagnetism and spin splitting", "method": {"name": "r²SCAN+U (U = 2.3 eV on Co)", "program": "dft", "known_error": "Its classing of a given order agreed with a second analysis for all 137 antiferromagnets in our tests, so it is as sure as the calculated order and structure."}, "notes": ["These values belong to the calculated collinear order, which may well not be the real one, and another order would have others.", "The values leave out spin–orbit coupling.", "The remaining notes are on the crystal's structure and ground state.", "r²SCAN+U can choose the wrong magnetic order, or give one to a crystal that really has none."], "caution": "The crystal's structure or ground state is in some doubt; see the notes after the results.", "structure": {"cell": {"a": 4.582, "c": 9.461}, "sites": [["Co", "2a", 0, 0, 0], ["Pt", "2a", 0, 0, 0.3317], ["Sn", "2a", 0, 0, 0.6647], ["O", "4c", 0.1868, 0.1868, 0.1658], ["O", "4c", 0.1986, 0.1986, 0.4926], ["O", "4c", 0.2007, 0.2007, 0.8343]], "relaxed_in": "r²SCAN+U (U = 2.3 eV on Co)", "starting_structure": "a calculated one from the Alexandria database"}, "values": {"is_altermagnet": false, "largest_spin_moment_within_a_sphere_μB": 2.99, "best_other_order_less_best_altermagnet_meV_per_magnetic_atom": -21}, "ground_state": {"method": "r²SCAN+U", "program": "dft", "energy_above_hull_meV_per_atom": 83, "magnetic_order": "antiferromagnetic", "kind_of_order_is_decided_in_this_method": false}, "notes_on_the_results": {"notes": ["In the calculated order, spins are opposed in all of the Co–Co pairs at 4.58 Å and in half at 5.73 Å. The real crystal's pattern can be another.", "It isn't an altermagnet, since a translation takes one spin's atoms to the other's, which makes the two spins' bands the same at every k-point. Of the orders that were searched, the best altermagnet lies 21 meV per Co higher.", "The remaining notes are on the crystal's structure and ground state.", "The magnetic order is undecided, since the lowest states are too close to rank with confidence.", "The crystal comes out as a metal with its U, which suits insulators: a U favours moments, and an order of charges or orbitals that would open a gap can be missed."]}}